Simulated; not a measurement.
{"conductor": "MoP (WC type)", "space_group": "P-6m2 (187)", "shape": "a free-standing wire along [10-10]", "atoms_in_the_bare_cut's_repeat": "Mo42P42", "nominal_diameter_nm_at_r²SCAN's_lattice": 1.66, "series": ["The wires of MoP (WC type) along [10-10]"], "about": "The ballistic conductance counts the channels that are open along the current, with the atoms at rest. It's the most that this perfect periodic structure could pass, with ideal contacts, and isn't a resistivity: a real line conducts far less once it's longer than a mean free path, and roughness can scatter its surface's states most.", "method": "Plane-wave PAW DFT in VASP, in r²SCAN, PBEsol and RPBE, at 450 eV, with the datasets P and Mo_pv, about 11 Å of vacuum and no dipole correction. The structure is r²SCAN's, and in PBEsol and RPBE it's scaled evenly to that method's own bulk volume, without being relaxed again. The self-consistent run, which gives the work function, has a Gaussian smearing of 0.06 eV, and k-points that span 60 Å or more. In its fixed potential we took the bands and their slopes at 36 k-points in r²SCAN, on a mesh that is 3 times as fine near the Fermi level. Our own script then continued each level linearly across its cell of that mesh, found the chemical potential at 300 K, and averaged the number of open channels over the electrons' energies. The bulk's values are calculated likewise, along the same direction. The nominal diameter and cross-section are those of a cylinder that holds the conductor's atoms at the bulk's mean volume for an atom. The excess energy is at 0 K, over as much of the bulk crystal as its atoms make. 1 fΩ m² is 10⁻¹⁵ Ω m², and one quantum is 77.5 µS.", "structure_found_by": "Of the round cuts of about this diameter through the crystal, we took the one that breaks the fewest bonds for its girth and keeps near the formula, by a count of bonds and not by DFT. It keeps r²SCAN's bulk lattice along its axis, in the shortest repeat. PBEsol relaxed all its atoms, both as cut and from a shaken start with no symmetry. The shaken one ended no lower, to within 20 meV, so r²SCAN then relaxed the other. Longer repeats and other packings weren't searched, so it needn't be the lowest form, and a real wire might reconstruct or break up. r²SCAN's relaxation has 0.1 eV of smearing, and k-points that span 40 Å or more. With those it also tried a start with parallel moments and one with mixed signs. The cell is 0.300 eV lower with moments, so it was relaxed again with them, and the other methods start from those. Each method's final run also started from larger moments, whose state is taken, with no further relaxation, if it's over 3 meV lower. Another magnetic order may be lower still.", "tests": "Our sums gave free electrons' exact conductance within 1% in one, two and three dimensions, but they can miscount at a node or a small gap, usually upwards, unless the mesh there is very fine. Several metals' bulk conductances are within about 1% of those that a second code, our DFT code, gave by another method, and CoSi's and CuAl2's within 3%. A finer mesh moved most tested bulks' by at most about 1%. In six wires, of Cu, Ru, Mo, NiAl, CoSi and NbAs, a cutoff of 600 eV, 5 Å more vacuum or denser k-points in the self-consistent run moved r²SCAN's conductance by at most 1.3%, its excess energy by 0.2% and its work function by 0.09 eV (2%). Two other settings matter more. ", "lab_check": "The conductance hasn't been checked against measurements. The work functions missed our check, on 24 clean faces of ten elements, in films of 1.5 nm or more, against Derry, Kern and Worth's recommended values (as arXiv:1902.07811 quotes them). On average r²SCAN's were 0.28 eV (5.9%) off, PBEsol's 0.20 eV (4.2%) and RPBE's 0.41 eV (8.7%), mostly too low, where our mark was 5%. Their changes between faces were 38 to 43% off, against a mark of 35%, though about 89% had the right sign.", "doubts": ["Some of these results are doubtful; see the notes after them."], "results": {"r²SCAN": {"ballistic_conductance_along": {"[10-10]": {"in_quanta_of_2e2_over_h": 4.03, "per_area_of_the_cross_section_per_fOhm_m2": 0.145, "the_bulk's_per_fOhm_m2": 0.593, "over_the_bulk's": 0.244, "quanta_with_the_chemical_potential_shifted_by_eV": {"-0.2": 6.55, "-0.1": 4.9, "+0.1": 3.16, "+0.2": 3.42}, "percent_in_the_up_spin": 52, "conductivity_over_the_bulk's_if_all_states_had_one_lifetime": 0.0357}}, "density_of_states_at_the_chemical_potential_per_eV_and_atom_of_the_conductor": 0.631, "the_bulk's_density_of_states": 0.369, "work_function_eV": 4.37, "excess_energy_eV_per_atom": 0.544, "excess_energy_per_nominal_surface_J_m2": 2.5, "moments_in_the_atoms'_spheres_muB": {"least": -1.28, "most": 1.23, "sum": 2.04}}, "PBEsol": {"lengths_scaled_by": 0.993, "ballistic_conductance_along": {"[10-10]": {"in_quanta_of_2e2_over_h": 5.49, "per_area_of_the_cross_section_per_fOhm_m2": 0.2, "the_bulk's_per_fOhm_m2": 0.62, "over_the_bulk's": 0.322, "quanta_with_the_chemical_potential_shifted_by_eV": {"-0.2": 6.98, "-0.1": 6.36, "+0.1": 5.47, "+0.2": 4.79}, "conductivity_over_the_bulk's_if_all_states_had_one_lifetime": 0.0545}}, "density_of_states_at_the_chemical_potential_per_eV_and_atom_of_the_conductor": 0.809, "the_bulk's_density_of_states": 0.384, "work_function_eV": 4.38, "excess_energy_eV_per_atom": 0.583, "excess_energy_per_nominal_surface_J_m2": 2.73, "moments_in_the_atoms'_spheres_muB": "none"}, "RPBE": {"lengths_scaled_by": 1.0061, "ballistic_conductance_along": {"[10-10]": {"in_quanta_of_2e2_over_h": 4.91, "per_area_of_the_cross_section_per_fOhm_m2": 0.174, "the_bulk's_per_fOhm_m2": 0.597, "over_the_bulk's": 0.291, "quanta_with_the_chemical_potential_shifted_by_eV": {"-0.2": 6.51, "-0.1": 5.8, "+0.1": 4.03, "+0.2": 3.26}, "percent_in_the_up_spin": 51, "conductivity_over_the_bulk's_if_all_states_had_one_lifetime": 0.0457}}, "density_of_states_at_the_chemical_potential_per_eV_and_atom_of_the_conductor": 0.767, "the_bulk's_density_of_states": 0.408, "work_function_eV": 4.22, "excess_energy_eV_per_atom": 0.471, "excess_energy_per_nominal_surface_J_m2": 2.14, "moments_in_the_atoms'_spheres_muB": {"least": -0.65, "most": 0.68, "sum": 1.72}}}, "agreement_on_the_conductance_per_area": {"[10-10]": {"range_across_methods_as_percent_of_their_mean": 32, "it_is": "below the bulk's in every method"}}, "inside_the_wire": {"about": "In r²SCAN. The shares of the conductance along [10-10] weigh each state by its projections on the atoms' spheres, which favour d orbitals.", "a_bond_joins_atoms_of_the_ideal_cut_within_A": 2.94, "percent_of_the_bulk's_bonds_lost": 15, "mean_change_in_a_bond's_length_percent": -0.6, "widest_distance_across_between_nuclei_A": 16.1, "percent_of_atoms_that_lost_a_bond": 45, "percent_of_the_conductance_on_those": 55}, "structure_in_r²SCAN": {"repeat_A": [[5.6048, 0.0, 0.0]], "currents'_directions": {"[10-10]": [1.0, 0.0, 0.0]}, "atoms_A": [["Mo", 0.01, 6.899, 11.209], ["Mo", 2.814, 6.9, 12.802], ["P", 3.752, 8.492, 11.194], ["P", 3.752, 5.307, 11.193], ["P", 0.948, 8.49, 12.822], ["P", 0.948, 5.309, 12.82], ["Mo", 2.81, 6.899, 9.591], ["P", 0.946, 8.505, 9.593], ["P", 0.947, 5.292, 9.592], ["Mo", 0.01, 6.899, 14.428], ["P", 3.75, 8.502, 14.42], ["P", 3.75, 5.298, 14.421], ["Mo", 0.006, 10.076, 11.219], ["Mo", 0.008, 3.722, 11.217], ["Mo", 2.802, 10.062, 12.796], ["Mo", 2.803, 3.738, 12.796], ["Mo", 0.01, 6.899, 8.015], ["Mo", 2.829, 10.083, 9.586], ["Mo", 2.829, 3.717, 9.586], ["P", 3.76, 8.497, 8.013], ["P", 3.758, 5.302, 8.011], ["Mo", 0.027, 10.062, 14.43], ["Mo", 0.028, 3.738, 14.43], ["Mo", 2.8, 6.9, 15.996], ["P", 0.943, 8.497, 16.011], ["P", 0.943, 5.302, 16.012], ["P", 3.754, 11.657, 11.204], ["P", 3.756, 2.142, 11.204], ["P", 0.939, 11.662, 12.821], ["P", 0.94, 2.139, 12.822], ["Mo", 0.011, 10.086, 7.997], ["Mo", 0.004, 3.711, 7.995], ["P", 0.959, 11.671, 9.63], ["P", 0.961, 2.123, 9.631], ["Mo", 2.792, 10.085, 16.003], ["Mo", 2.793, 3.716, 16.005], ["Mo", 2.879, 6.899, 6.35], ["P", 3.755, 11.644, 14.378], ["P", 3.755, 2.157, 14.38], ["P", 0.999, 8.444, 6.385], ["P", 0.994, 5.353, 6.386], ["Mo", 0.066, 6.9, 17.669], ["P", 3.69, 11.78, 7.918], ["P", 3.684, 2.018, 7.914], ["P", 3.779, 8.445, 17.631], ["P", 3.778, 5.358, 17.632], ["Mo", 2.835, 10.054, 6.463], ["Mo", 2.835, 3.746, 6.462], ["Mo", 0.012, 13.302, 11.24], ["Mo", 0.016, 0.495, 11.247], ["P", 0.895, 11.827, 16.129], ["P", 0.897, 1.974, 16.129], ["Mo", 2.817, 13.208, 12.827], ["Mo", 2.819, 0.593, 12.829], ["Mo", 0.005, 10.076, 17.536], ["Mo", 0.003, 3.724, 17.536], ["Mo", 2.787, 13.239, 9.682], ["Mo", 2.795, 0.559, 9.68], ["Mo", -0.048, 13.145, 14.37], ["Mo", -0.048, 0.658, 14.373], ["Mo", -0.268, 6.9, 5.045], ["P", 3.635, 8.653, 4.653], ["P", 3.628, 5.152, 4.649], ["P", 1.076, 11.749, 6.401], ["P", 1.051, 2.064, 6.388], ["Mo", 0.066, 13.122, 8.069], ["Mo", 0.059, 0.674, 8.07], ["Mo", 2.517, 6.902, 18.962], ["P", 3.826, 11.803, 17.548], ["P", 3.823, 1.995, 17.551], ["Mo", -0.125, 10.036, 5.163], ["Mo", -0.126, 3.775, 5.142], ["P", 0.836, 8.691, 19.334], ["P", 0.842, 5.106, 19.33], ["Mo", 2.849, 13.145, 15.818], ["Mo", 2.853, 0.653, 15.818], ["P", 3.731, 14.802, 11.269], ["P", 3.733, -1.001, 11.272], ["P", 0.992, 14.772, 13.062], ["P", 0.996, -0.973, 13.071], ["Mo", 2.677, 10.077, 18.814], ["Mo", 2.684, 3.724, 18.818], ["P", 0.939, 14.758, 9.494], ["P", 0.944, -0.956, 9.497]], "their_moments_muB": [-0.01, 0.0, 0.0, 0.0, 0.0, 0.0, 0.0, 0.0, 0.0, 0.0, 0.0, 0.0, -0.03, 0.02, -0.02, 0.02, 0.02, 0.04, -0.01, -0.01, 0.0, 0.02, -0.03, -0.01, 0.0, 0.0, 0.0, 0.0, 0.0, 0.0, 0.04, 0.16, -0.01, -0.01, -0.12, 0.13, 0.05, 0.01, -0.01, 0.01, -0.02, 0.0, -0.03, -0.01, 0.02, -0.02, 0.24, -0.24, 0.07, 0.07, 0.01, -0.01, 0.1, -0.04, 0.22, -0.22, 0.19, 0.03, 0.25, -0.15, 0.05, 0.02, -0.01, 0.0, -0.04, 0.66, 0.84, -0.03, 0.04, -0.04, -1.28, 1.22, 0.01, -0.01, -0.74, 0.71, -0.01, -0.02, -0.01, -0.01, -1.12, 1.11, -0.03, -0.03]}, "notes_on_the_results": {"doubts": ["It has moments in r²SCAN, unlike the bulk in these runs. r²SCAN tends to overestimate a metal's moments, so they may be too large or spurious.", "The methods differ by over half on the largest moment, which is part of their spread."]}, "run_times": ["r²SCAN relaxation of a bulk crystal, in VASP, 2 runs (2 atoms): 23 to 80 s each on 16 vCPUs (AMD EPYC).", "r²SCAN bands of a bulk crystal, in VASP (2 atoms): 307 s on 16 vCPUs (AMD EPYC).", "PBEsol relaxation of a bulk crystal, in VASP, 2 runs (2 atoms): 12 to 25 s each on 16 vCPUs (AMD EPYC).", "PBEsol bands of a bulk crystal, in VASP (2 atoms): 85 s on 16 vCPUs (Intel Xeon).", "RPBE relaxation of a bulk crystal, in VASP, 2 runs (2 atoms): 9 to 28 s each on 16 vCPUs (AMD EPYC).", "RPBE bands of a bulk crystal, in VASP (2 atoms): 112 s on 16 vCPUs (AMD EPYC).", "PBEsol relaxation of a wire, in VASP, 2 runs (84 atoms): 15,256 to 18,593 s each on 32 vCPUs (AMD EPYC, Intel Xeon).", "r²SCAN relaxation of a wire, in VASP, 2 runs (84 atoms): 14,192 to 17,804 s each on 32 vCPUs (AMD EPYC, Intel Xeon).", "r²SCAN single point of a wire, in VASP, 3 runs (84 atoms): 7,770 to 14,201 s each on 32 vCPUs (AMD EPYC, Intel Xeon).", "r²SCAN relaxation of a wire, in VASP, which ended unfinished (84 atoms): 17,216 s on 32 vCPUs (AMD EPYC).", "r²SCAN bands of a wire, in VASP (84 atoms): 44,161 s on 32 vCPUs (Intel Xeon).", "r²SCAN single point of a bulk crystal, in VASP (2 atoms): 176 s on 16 vCPUs (Intel Xeon).", "PBEsol bands of a wire, in VASP (84 atoms): 34,448 s on 32 vCPUs (Intel Xeon).", "PBEsol single point of a wire, in VASP (84 atoms): 5,768 s on 32 vCPUs (Intel Xeon).", "PBEsol single point of a bulk crystal, in VASP (2 atoms): 46 s on 16 vCPUs (AMD EPYC).", "RPBE bands of a wire, in VASP (84 atoms): 37,919 s on 32 vCPUs (Intel Xeon).", "RPBE single point of a wire, in VASP (84 atoms): 7,576 s on 32 vCPUs (AMD EPYC).", "RPBE single point of a bulk crystal, in VASP (2 atoms): 57 s on 16 vCPUs (AMD EPYC)."]}